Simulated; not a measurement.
{"formula": "BaSr2Zn2Ge2", "space_group": "R-3m", "property": "optical response and colour of a metal", "method": {"name": "r²SCAN+rVV10", "program": "dft", "known_error": "In our tests on 21 metals, its reflectance near 633 nm missed the measured one by 4 percentage points in the median, but by 19 to 28 in copper, TiN and AuAl₂, and in an earlier test by 38 in VN."}, "notes": ["The spectrum is that of independent particles, without local fields or spin–orbit coupling. The free electrons' damping isn't calculated, but taken as 0.1 eV. The transitions between bands are smeared by 0.1 eV, and their lifetimes, which would smooth peaks and dips, are left out.", "A reflectance is a flat surface's at normal incidence, and the colour is that of its mirror reflection in daylight. They and ε are means over polarisations. The film is free-standing and has that mean ε, and the sunlight is AM1.5G. The sphere is far smaller than the wavelength, and a value for a range is a mean over photon energy.", "These are the figures of the magnetic order that is given, and can change much with that order. The plasma energy and colour can be far off if the moments are false. Local fields would change ε most for light polarised perpendicular to its layers.", "The lowest plasmon is taken as the first energy at which ε₁ rises through zero with an ε₂ under 2, or under 5 if that zero is sharp. The strongest peak of energy loss can lie far higher. Over 8 eV ε₁ often grazes zero, so the plasmon can be many eV wide, and another zero could have counted. Its energy hasn't been tested against measurement."], "caution": "The crystal's structure or ground state is in some doubt; see the notes after the results.", "values": {"unscreened_plasma_energy_of_free_electrons_eV": 1.75, "least_unscreened_plasma_energy_over_polarisations_eV": 1.51, "polarisation_of_plasmon_and_onset": "across c", "lowest_plasmon_eV": 10.63, "interband_onset_eV": null, "reflectance_percent": {"450 nm": 43, "550 nm": 46, "633 nm": 45, "650 nm": 45}, "permittivity_at_633_nm": {"ε1": 5.3, "ε2": 16}, "interband_ε2": {"0.5 eV": 20, "0.75 eV": 13, "1 eV": 12, "1.25 eV": 13, "1.5 eV": 16, "2 eV": 16, "3 eV": 6.3, "5 eV": 6.0}, "colour_CIELAB": {"L*": 73, "a*": -1, "b*": 3, "C*": 3}, "sunlight_absorbed_by_an_opaque_piece_percent": 56, "daylight_through_a_10_nm_film_percent": 30, "width_of_hyperbolic_range_eV": 0.0, "absorption_of_a_small_sphere_in_water_um2_per_um3": {"400 to 700 nm": 21, "700 to 1350 nm": 5.7}, "mean_interband_ε2_from_800_to_2500_nm": 13}, "structure": {"cell": {"a": 4.354, "c": 38.969}, "sites": [["Ba", "3a", 0, 0, 0], ["Sr", "6c", 0, 0, 0.1182], ["Zn", "6c", 0, 0, 0.3965], ["Ge", "6c", 0, 0, 0.2702]], "relaxed_in": "r²SCAN+rVV10", "starting_structure": "a calculated one from the Alexandria database"}, "ground_state": {"method": "r²SCAN+rVV10", "program": "dft", "energy_above_hull_meV_per_atom": 67, "magnetic_order": "ferromagnetic", "kind_of_order_is_decided_in_this_method": false}, "notes_on_the_results": {"notes": ["The free electrons' plasma energy is 1.75 eV (1.9 across c and 1.5 along c). The plasmon is given for light polarised across c, where the crystal conducts best. That polarisation's ε₁ first rises through zero at 0.59 eV, but with an ε₂ of 18 that is too damped to count as a plasmon. The lowest zero that is sharp, or has little loss, is the plasmon at 10.63 eV.", "Up to 8 eV, the mean ε₂ of the transitions between bands has local peaks of 16 at 2.0 eV and 9.4 at 3.6 eV. For light polarised across c, the ε₂ of the transitions between bands is already over 1 at 0.3 eV, the lowest energy that is looked at, so no onset is given. A clear window, in which it stays under 1 just above the plasmon, is looked for only where the plasmon lies under 5 eV.", "At 633 nm, by axis, ε is 7.6 + 21i across c and 0.86 + 8.1i along c. Depending on the polarisation, it reflects 50% across c and 36% along c, a contrast of 13 points by the unrounded values.", "Between 0.5 and 5 eV, a small sphere of it in water absorbs with its most prominent peak at 3.08 eV, where its cross-section for each volume is 40 μm² per μm³ and ε is −1.8 + 6.1i for the polarisation that absorbs most. By 5 eV that cross-section has risen further, to 81. The sphere's plasmon needs ε₁ near −3.5 and a small ε₂.", "From 3.59 eV to 5.26 eV, ε₁ is negative for one polarisation and positive for another, and that is the widest of several such stretches. But to count as hyperbolic it has to be larger in size than ε₂ in both, and no such range is 0.05 eV wide. Within that stretch it comes nearest at 3.88 eV, where ε is −3.3 + 7.8i across c and 3.7 + 4.4i along c.", "The remaining notes are on the crystal's structure and ground state.", "The magnetic order is undecided, since no order with opposed spins was tried. DFT often gives a metal weak moments that the real one lacks, so this one's may not be real."]}, "run_times": {"this_property": ["r²SCAN+rVV10 single point with independent-particle optics (7 atoms, 432 k-points, 115 bands, k·p interpolation between the k-points, spin-polarised): 48 s on 16 vCPUs (AMD EPYC)."]}}